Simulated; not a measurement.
{"subject": "Diffusion of one Pd adatom on Zr(0001)", "series": ["Adatoms on Zr(0001), in which the adatom changes", "Pd adatoms on metals' close-packed faces, in which the substrate's metal changes"], "substrate": "The cell has Zr₆₄ and one adatom, in 12.74 × 12.74 Å at 60°, and is 22.8 Å high. It was cut from the hcp crystal (a = 3.185 Å in PBEsol, and r²SCAN+rVV10's c/a of 1.589), with close-packed rows along x, and its lowest 32 atoms are held. The clean slab was relaxed in each semilocal method, also from one random shake, which found nothing lower by over 0.02 eV. No other reconstruction was tried, whatever the real face does.", "method": {"PBEsol": "Plane-wave PAW in the DFT code, with a cutoff of 420 eV (the middle of a smooth one), 3 × 3 k-points centred on Γ, Gaussian smearing of 0.15 eV extrapolated to zero, and a dipole correction. Sites and saddles were run without spin, unless a test of each found a lower magnetic state. Each site and saddle is converged to 0.03 eV/Å on DFT's own forces, and each saddle's DFT curvature along its path is negative or nearly zero, unless a doubt says otherwise. Forces had an SCF tolerance of 1e-6 eV an atom, which is looser than the default. Each energy had the default, and the program's search for lower electronic states. In a magnetic slab that search keeps the order of the slab's moments.", "r²SCAN+rVV10": "Converged in the same way at its own lattice constant (+1.5%), with a cutoff of 450 eV. Its points began at PBEsol's, and it had no search of its own for other sites or paths.", "RPBE": "Converged in the same way at its own lattice constant (+2.4%), with a cutoff of 420 eV. Its points began at PBEsol's, and it had no search of its own for other sites or paths.", "search": "The learned potential PET-MAD-S v1.6.0 and then PET-OMAD-S v1.0.0, corrected to this case's 17 PBEsol points, proposed the structures. From 6 unlike places it found 1 site and traced 1 path between sites, and 5 exchanges with one surface atom, of which DFT followed the lowest if it came within about 0.6 eV of the hops. Every energy here is DFT's, but which sites a saddle joins, and the stability of each point in other directions, rest on that corrected potential. An exchange that DFT didn't follow can still end far below the adatom's lowest site.", "left_out": "The energies have no zero-point or thermal part, and no spin–orbit coupling. The cell is neutral, and the surface has no defects but those named."}, "known_errors": ["Against 87 measured barriers on flat faces, mostly of metals, r²SCAN+rVV10's median error is 26% (0.08 eV), more often too high than too low, which misses our mark of 20%. Between cases that share an adatom or a substrate and differ by over 0.1 eV, it has the right order in 169 of 186 pairs, with a mean error of 47% of the mean difference. The measurements have errors too, and those of different laboratories sometimes differ severalfold. On the 67 that all three have, the median errors are 25% in r²SCAN+rVV10, 26% in PBEsol and 19% in RPBE.", "Against 26 measured adsorption energies of metal atoms, nearly all on metals, r²SCAN+rVV10's median error is 26% (0.53 eV; always guessing the measured median gives 15%), and it binds too strongly in 21. That misses our mark of 10%.", "A harder search from other starts, begun on another potential, was made for 24 random cases of this sort. It changed none of 31 barriers by over 0.03 eV, and 2 more had a value in only one of the searches. Rearranged structures are only met by chance, and it met one over 0.1 eV below the usual search's lowest in 1 of those cases. In one its lowest site was 1.6 eV (20%) higher.", "In 15 random cases on flat metals, two more layers with a finer k-mesh and more vacuum changed barriers by a mean of 0.01 eV (2% of their mean size) and at most 0.03 eV, and adsorption energies by a mean of 0.04 eV (1% or less of their mean size) and at most 0.14 eV. In 1 case the larger cell gave no barrier. In one more the two cells' lowest sites were unlike structures, 2.8 eV apart.", "In 11 random cases on flat metals, a wider cell changed barriers by a mean of 0.01 eV (3% of their mean size) and at most 0.07 eV, and adsorption energies by a mean of 0.04 eV (1% of their mean size) and at most 0.11 eV. In one more the two cells' lowest sites were unlike structures, 1.1 eV apart."], "meanings": "An adsorption energy is from the clean slab and the free atom, and is negative where the atom binds. A barrier for hopping is the highest saddle on the lowest route that was found from the adatom's lowest site to a copy of it, less that site's energy. A structure counts as rearranged, and not as a site, if an atom of the slab has left its place, or if the adatom lies over 2 Å below where it would touch the slab from above (by covalent radii).", "doubts": ["Some of these results are doubtful; see the notes after them."], "energies_eV": {"barrier for hopping, in the easiest direction": {"PBEsol": 0.271, "r²SCAN+rVV10": 0.267, "RPBE": 0.222}, "adsorption energy": {"PBEsol": -5.388, "r²SCAN+rVV10": -5.22, "RPBE": -4.345}}, "agreement_between_methods": ["The barrier for hopping spans 0.049 eV among these 3 methods, or 19% of their mean size.", "The adsorption energy spans 1.043 eV among these 3 methods, or 21% of their mean size.", "They agree on the sign of each energy that more than one of them gives."], "rates_per_second": {"about": "At 25, 100, 250 and 400 °C, for crossing one copy of that saddle from the site that its barrier counts from, by transition-state theory with no tunnelling or recrossing. Every method takes PBEsol's prefactors, which treat the adatom alone, on a held slab, as a quantum harmonic oscillator. The prefactors haven't been checked against measurements, and an error of 0.1 eV in a barrier changes a rate 49-fold at 25 °C and 5.6-fold at 400 °C.", "hopping, in the easiest direction": {"prefactor": "2.7e12, 2.7e12, 2.7e12, 2.7e12 (from vibrations of 2.3, 2.4 and 4.8 THz at the site, and 2.1 and 4.7 THz across the saddle)", "PBEsol": "7.1e7, 5.9e8, 6.6e9, 2.5e10", "r²SCAN+rVV10": "8.3e7, 6.7e8, 7.2e9, 2.7e10", "RPBE": "4.8e8, 2.7e9, 2.0e10, 5.9e10", "fastest_over_slowest": "6.7, 4.6, 3, 2.3"}}, "routes_in_PBEsol": {"barrier for hopping, in the easiest direction": "Routes of this height span the whole plane. On the corrected potential one of them has 1 move, of 3.2 Å, and advances by (-3.2, 0.0) Å."}, "sites_and_saddles_in_PBEsol": {"lowest site": {"place": "an fcc hollow (above no atom of the second layer)", "nearest_neighbours_A": "2 Zr at 2.62, 1 Zr at 2.63", "height_over_the_clean_slab's_outermost_atom_A": 1.81, "most_displaced_atom_of_the_slab": "Zr, by 0.09 Å", "adatom's_Hirshfeld_moment_muB": 0.0, "change_in_the_work_function_eV": -0.02, "atoms_around_the_adatom_A": "Pd 0.00 0.00 0.00; Zr 0.02 -1.86 -1.85; Zr -1.60 0.95 -1.85; Zr 1.63 0.94 -1.84; Zr -3.14 -1.81 -1.74; Zr 3.18 -1.81 -1.75; Zr 0.02 3.67 -1.75"}, "saddle of the hop": {"energy_over_the_lowest_site_eV": 0.271, "place": "an hcp hollow (above an atom of the second layer)", "nearest_neighbours_A": "1 Zr at 2.61, 1 Zr at 2.65, 1 Zr at 2.66", "height_over_the_clean_slab's_outermost_atom_A": 1.89, "most_displaced_atom_of_the_slab": "Zr, by 0.06 Å", "adatom's_Hirshfeld_moment_muB": 0.0, "change_in_the_work_function_eV": 0.0, "adatom's_rough_share_of_the_motion_along_the_path": 0.58, "atoms_around_the_adatom_A": "Pd 0.00 0.00 0.00; Zr 1.52 -0.89 -1.93; Zr -0.11 1.87 -1.88; Zr -1.68 -0.86 -1.87; Zr 3.09 1.88 -1.83; Zr -0.09 -3.63 -1.83"}}, "clean_surface": {"work_function_eV": {"PBEsol": 4.28, "r²SCAN+rVV10": 4.06, "RPBE": 4.03}, "top_layer's_d_band_centre_from_the_Fermi_level_eV": {"PBEsol": {"Zr": 1.35}}, "largest_Hirshfeld_moment_of_an_atom_muB": {"PBEsol": 0.0, "r²SCAN+rVV10": 1.06, "RPBE": 0.62}}, "free_atom": {"moment_muB": {"PBEsol": 0.0, "r²SCAN+rVV10": 0.0, "RPBE": 0.0}}, "notes_on_the_results": {"doubts": ["For the lowest site, saddle of the hop and clean slab, the program warned in RPBE that it couldn't confirm the electronic state as the lowest.", "The clean slab is magnetic in r²SCAN+rVV10 (up to 1.06 μB on an atom) and RPBE (up to 0.62 μB on an atom), but not in PBEsol. That magnetism may be an error of the functional, which its values then carry."]}, "run_times": ["r²SCAN+rVV10 relaxation of a bulk metal in the DFT code (2 atoms): 15 s on 8 vCPUs (AMD EPYC).", "r²SCAN+rVV10 relaxation of a clean slab (64 atoms): 4,417 s on 16 vCPUs (AMD EPYC).", "PBEsol relaxation of a bulk metal in the DFT code (2 atoms): 10 s on 8 vCPUs (AMD EPYC).", "PBEsol relaxation of a clean slab, 2 runs (64 atoms): 70 to 541 s each on 16 vCPUs (AMD EPYC).", "search for sites and paths on the learned potential PET-MAD-S v1.6.0 (65 atoms): 143 s on 8 vCPUs (Intel Xeon).", "PBEsol single points that steer the search in the DFT code, 3 runs (65 atoms): 11 to 23 s each on one H100.", "search for sites and paths on the learned potential PET-OMAD-S v1.0.0, corrected to the DFT points so far, 3 runs (65 atoms): 63 to 202 s each on 8 vCPUs (AMD EPYC, Intel Xeon).", "PBEsol points that settle a minimum, and its search for lower states, in the DFT code, 2 runs (65 atoms): 40 to 49 s each on one H100.", "PBEsol points that settle a saddle, and its search for lower states, in the DFT code (65 atoms): 38 s on one H100.", "PBEsol single point of a clean slab, with the search for lower states, in the DFT code (64 atoms): 431 s on 16 vCPUs (AMD EPYC).", "PBEsol states of a free atom in the DFT code (1 atoms): 14 s on 8 vCPUs (AMD EPYC).", "PBEsol single points for the adatom's vibrations in the DFT code, 2 runs (65 atoms): 21 to 22 s each on one H100.", "r²SCAN+rVV10 single point of a clean slab, with the search for lower states, in the DFT code (64 atoms): 990 s on 16 vCPUs (AMD EPYC).", "r²SCAN+rVV10 states of a free atom in the DFT code (1 atoms): 108 s on 8 vCPUs (AMD EPYC).", "r²SCAN+rVV10 points that settle a saddle, and its search for lower states, in the DFT code (65 atoms): 118 s on one H100.", "r²SCAN+rVV10 points that settle a minimum, and its search for lower states, in the DFT code (65 atoms): 53 s on one H100.", "RPBE relaxation of a bulk metal in the DFT code (2 atoms): 9 s on 8 vCPUs (AMD EPYC).", "RPBE relaxation of a clean slab, 2 runs (64 atoms): 153 to 916 s each on 16 vCPUs (Intel Xeon).", "RPBE single point of a clean slab, with the search for lower states, in the DFT code (64 atoms): 1,692 s on 16 vCPUs (Intel Xeon).", "RPBE states of a free atom in the DFT code (1 atoms): 18 s on 8 vCPUs (AMD EPYC).", "RPBE points that settle a saddle, and its search for lower states, in the DFT code (65 atoms): 79 s on one H100.", "RPBE points that settle a minimum, and its search for lower states, in the DFT code (65 atoms): 54 s on one H100."]}